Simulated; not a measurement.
{"formula": "SrC2O2N2", "space_group": "R3c", "property": "surface energy and band edges", "of": {"face": "(1 0 -1 4)", "terminations": ["SrO, with CO2N2 at 0.22 Å beneath it as cut", "Sr, with O at 0.54 Å beneath it as cut"]}, "method": {"name": "r²SCAN on a slab", "program": "dft"}, "notes": ["The cut breaks 10.5 Sr–O (2.53 to 3.06 Å) and 1.2 Sr–N (2.59 Å) bonds per nm², for the two new faces together.", "The slab's two sides differ, so its energy and stress are their means, and any pair of numbers is in the order of the terminations.", "The slab is bare and stoichiometric. A learned potential (PET-OMat) chose its cut.", "The remaining notes are on the crystal's structure and ground state.", "The gap in r²SCAN is typically 20 to 30% too narrow, by our tests."], "caution": "Some of these results are doubtful; see the notes after them.", "structure": {"cell": {"a": 11.914, "c": 12.56}, "sites": [["Sr", "18b", 0.0049, 0.3573, 0], ["C", "18b", 0.1204, 0.022, 0.1416], ["C", "18b", 0.1263, 0.0423, 0.8811], ["O", "18b", 0.141, 0.4278, 0.8132], ["O", "18b", 0.1704, 0.4175, 0.5421], ["N", "18b", 0.023, 0.1247, 0.6405], ["N", "18b", 0.0442, 0.1306, 0.3827]], "relaxed_in": "r²SCAN", "starting_structure": "a measured one from the Crystallography Open Database", "slab": {"atoms": 252, "thickness_A": 18.0, "surface_cell": {"a": 11.91, "b": 14.38, "gamma": 90.0}}}, "values": {"mean_surface_energy_J_per_m2": null, "ionisation_energy_eV": null, "electron_affinity_eV": null}, "ground_state": {"method": "r²SCAN", "program": "dft", "energy_above_hull_meV_per_atom": 0, "magnetic_order": "none"}, "notes_on_the_results": {"notes": ["As cut, the slab has an electric field inside, from a polar cut or from charge that passes between its sides, and it wasn't relaxed. Another termination of this face needn't have one. Such a field tilts a slab's levels, and makes its energy depend on its thickness. So its figures are unreliable, and none is given as a value."], "on_the_method": {"known_error": "None applies, since it gives no value."}}, "run_times": {"this_property": ["The learned potential PET-OMat, first guess at the structure, which DFT may not use (42 atoms): 10 s on 4 vCPUs (Intel Xeon).", "The learned potential PET-OMat, screening and relaxations of candidate slabs, 8 runs: from 13 s (at most 128 atoms) to 16 min (at most 200 atoms, 6 faces) on 16 vCPUs, summing to 53 min.", "r²SCAN single point, 13 runs: from 19 s (84 atoms, 4 k-points, cell with vacuum) to 14 min (252 atoms, 21 k-points, cell with vacuum) on 16 vCPUs (AMD EPYC), summing to 62 min.", "r²SCAN single point (42 atoms, 32 k-points): 21 s on 4 vCPUs (AMD EPYC).", "r²SCAN single point, 4 runs (42 atoms): from 17 s (24 k-points) to 61 s (30 k-points) on 4 vCPUs, summing to 3.0 min.", "r²SCAN single point (84 atoms, 6 k-points, cell with vacuum): 24 s on 16 vCPUs (AMD EPYC).", "r²SCAN relaxation in a fixed cell (84 atoms, 4 k-points, cell with vacuum, 6 steps): 4 s on one H100 GPU.", "r²SCAN relaxation in a fixed cell (126 atoms, 4 k-points, cell with vacuum, 8 steps): 73 s on 16 vCPUs (AMD EPYC).", "r²SCAN single point with band energies (126 atoms, 6 k-points, bands at 17 k-points, cell with vacuum): 2.3 min on 16 vCPUs (AMD EPYC).", "r²SCAN single point with band energies (42 atoms, 3×3×3 k-mesh, bands at 1 k-point): 20 s on 4 vCPUs (AMD EPYC).", "HSE06 single point with band energies (42 atoms, 3×3×3 k-mesh, bands at 1 k-point): 48 s on 16 vCPUs (AMD EPYC).", "HSE06 single point (84 atoms, 4 k-points, cell with vacuum): 2.0 min on 16 vCPUs (AMD EPYC).", "Together these used 33 vCPU-hours and 4 s of an H100.", "These runs were for 7 cuts of its faces together."]}}